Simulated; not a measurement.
{"formula": "LiRaGaF6", "space_group": "P312", "property": "band gap", "method": {"name": "HSE06, without phonons or spin–orbit coupling, but for the values that name the coupling", "program": "dft"}, "notes": ["HSE06's band edges were sought on its k-mesh, at points where the ground state's bands lie at or near their edges, and where its own levels pointed to a narrower gap. So a place that symmetry doesn't fix is usually taken from those bands, and is only rough.", "The change that spin–orbit coupling makes to the gap is from HSE06 made self-consistent with it.", "Coordinates of k are in the reciprocal axes of the conventional cell.", "The remaining notes are on the crystal's structure and ground state.", "Nearly all the compounds of Ra from which the hull is built are copies of like elements' compounds, so a missing competing phase is likelier than usual."], "values": {"band_gap_eV": 8.2, "gap_type": "indirect", "valence_top_at": "near k = (0.25, −0.12, 0.08)", "conduction_bottom_at": "Γ", "least_direct_gap_eV": 8.29, "least_direct_gap_at": "Γ", "band_gap_with_spin_orbit_eV": 8.04, "least_direct_gap_with_spin_orbit_eV": 8.08}, "structure": {"cell": {"a": 5.251, "c": 5.695}, "sites": [["Li", "1a", 0, 0, 0], ["Ra", "1d", "1/3", "2/3", 0.5], ["Ga", "1e", "2/3", "1/3", 0], ["F", "6l", 0.352, 0.0642, 0.8067]], "relaxed_in": "r²SCAN", "starting_structure": "a guess, made by putting other elements into another crystal's structure, with its cell estimated from like compounds, by learned potentials and a fit to DFT's volumes"}, "ground_state": {"method": "r²SCAN", "program": "dft", "energy_above_hull_meV_per_atom": 23, "band_gap_eV": 6.85, "band_gap_with_spin_orbit_eV": 6.73, "magnetic_order": "none"}, "notes_on_the_results": {"on_the_method": {"known_error": "In our tests on 19 halides to which it gave over 6 eV, HSE06 was 2 eV narrower than the measured gap on average."}}, "run_times": {"this_property": ["HSE06 single point with band energies, 2 runs (9 atoms): 15 s (4×4×4 k-mesh, bands at 1 k-point) and 26 s (48 k-points, bands at 2 k-points) on 16 vCPUs (Intel Xeon).", "HSE06+SOC single point with band energies (9 atoms, 48 k-points, bands at 2 k-points): 4.0 min on 32 vCPUs (Intel Xeon).", "Together these used 2.3 vCPU-hours."]}}